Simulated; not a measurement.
{"formula": "SrCaSi2", "space_group": "Amm2", "property": "Bader charges", "method": {"name": "r²SCAN, with Bader's analysis of the density", "program": "our DFT code", "known_error": "In our tests on over 100 crystals, our DFT code's and VASP's mean charges of an element differed by 0.01 e in the median, and by about 0.3 e at most, in perchlorates, where our DFT code's match a calculation with all the electrons."}, "notes": ["A Bader charge is not an oxidation state: in a salt it's usually smaller, and in an alloy it also counts how the atoms share the space.", "Our own script averages the atoms' charges, and gives any maximum of the density on a bond between two like atoms of a non-metal or metalloid to those atoms.", "Electrons between the atoms, as in an electride, count as an atom's unless the density has a maximum there."], "values": {"mean_charges_e": {"Sr": 1.28, "Ca": 1.34, "Si": -1.31}, "mean_basin_volumes_Å3": {"Sr": 20.6, "Ca": 15.8, "Si": 33.3}}, "structure": {"cell": {"a": 3.977, "b": 4.672, "c": 11.096}, "sites": [["Sr", "2a", 0, 0, 0], ["Ca", "2b", 0.5, 0, 0.2757], ["Si", "2a", 0, 0, 0.7101], ["Si", "2b", 0.5, 0, 0.5793]], "relaxed_in": "r²SCAN", "starting_structure": "a calculated one from the Open Quantum Materials Database"}, "ground_state": {"method": "r²SCAN", "program": "our DFT code", "energy_above_hull_meV_per_atom": 13, "magnetic_order": "none"}, "run_times": {"this_property": ["Our DFT code, r²SCAN single point with Bader charges (4 atoms, 2,016 k-points): 14 s on 4 vCPUs (AMD EPYC)."]}}